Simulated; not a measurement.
{"material": "Im-3m Nb(110) on Fm-3m HoAs(100)", "family": "joints between two conductors", "design": {"substrate": "HoAs", "film": "Nb", "fit": 1}, "method": "One abrupt interface between two stoichiometric slabs in vacuum, at 0 K, with the film strained to the substrate. Indices are on the axes of each space group's standard setting. Each crystal was relaxed beforehand in r²SCAN+rVV10 in VASP. The learned potential PET-MAD ranked its faces and endings, and with D3 chose the arrangement, and but for magnetic metals and some other magnets set the film's thinning and inner displacements and each slab's far face, which DFT holds as they are. r²SCAN+rVV10 in our DFT code (PAW, 480 eV, dipole correction) relaxed up to 6 Å on each side of the interface, and the same atoms of each slab alone, for up to three pairs of endings. The values are those of the pair with the highest work of separation less the cost of its two cuts, which is the potential's less what the bare slabs gain in DFT.", "check_against_measurements": {"summary": "The works were compared with published values for 30 pairs. The 6 pairs of solid elements, whose values rest on estimated surface energies, were 0.27 J/m² off (root mean square), but the 24 of a metal on a carbide, nitride or boride, mostly measured as liquid drops and then raised by 28% (the median by which the solid metals' calculated surface energies exceed their liquids' measured surface tensions), were 1.3 J/m² too high on average, and their differences hardly beat predicting none (1.15 against 1.26 J/m²). The work functions of 41 faces, nearly all of elements, were 0.31 eV off, and 0.11 eV too low on average. Works between other compounds, and the distance, are unchecked. About a fifth of the library was added after this comparison: most of its magnets, ordered alloys and semimetals, every crystal of over 24 atoms, and those with Pr, Nd or a noble gas.", "properties": {"work of separation": {"bar": "missed, with an error in a change of 1.18 J/m², against a bar of 0.45 and 1.44 for predicting no change", "least_change_taken_as_resolved": "1.45 J/m²"}, "contact potential": {"bar": "missed, with an error in a change of 0.41 eV, against a bar of 0.30 and 0.82 for predicting no change", "least_change_taken_as_resolved": "0.45 eV"}}}, "known_limit": "Where our DFT code holds a lanthanide's 4f shell in the core, it uses pslibrary's PAW files with an added f projector. That projector was set by agreement with VASP, so a repeat in VASP isn't wholly independent.", "warnings": ["The 4f electrons of Ho are held in the core, as for a trivalent atom, by pslibrary's PAW files with an added f projector that was set by agreement with VASP.", "Nothing tests how far the two crystals would react in time, or whether this interface could be grown. Other faces, endings or oxygen contents can give very different values."], "caution": "Some of these results are doubtful; see the notes after them.", "substrate": {"formula": "HoAs", "space_group": "Fm-3m", "lattice_lengths_A": [5.763, 5.763, 5.763], "face": "(100)", "cells_in_the_ending": 1, "outer_planes_before_relaxing": "HoAs, HoAs at 2.9 Å", "on_the_relaxed_bare_face": "each element's outermost atom lies at a depth of 0.0 Å for As and 0.2 Å for Ho", "bare_work_function_eV": 4.03}, "film": {"formula": "Nb", "space_group": "Im-3m", "lattice_lengths_A": [3.294, 3.294, 3.294], "face": "(110)", "cells_in_the_ending": 1, "outer_planes_before_relaxing": "Nb, Nb at 2.3 Å", "note": "The lattice lengths are the unstrained crystal's, and the bare levels the strained film's.", "bare_work_function_eV": 4.72}, "fit": "9 cells of Nb(110) on 4 of HoAs(100), with [1-1-1] along [011], in 66.4 Å² and 77 atoms; the film is strained by +1.0% and −4.8% in the plane and +3.1% along its normal", "values": {"work_of_separation_J_per_m2": 2.27, "shortest_distance_across_A": 2.67, "contact_potential_eV": 0.7}, "standard_errors": {}, "definitions": {"work_of_separation_J_per_m2": "The energy to part the interface into two relaxed slabs, with the film still strained.", "shortest_distance_across_A": "The shortest distance between an atom of the substrate and one of the film.", "contact_potential_eV": "The film's work function less the substrate's, on the bare faces that join."}, "search": ["the learned potential PET-MAD, with D3's dispersion, relaxed 32 placings, and has a work of separation of 2.29 J/m² for this one", "HoAs ends, before relaxing and in one cell of its face, in HoAs, HoAs at 2.9 Å", "the potential has no spin, and was given Y in place of Ho"], "other_endings": [], "bonding": "shortest distance across 2.67 Å (Nb–As, the film's atom first); contacts within 1.17 times their covalent radii and 0.7 Å of both atoms' shortest: Nb–As 16.6 per nm² at 2.67–3.29 Å, Nb–Ho 13.5 per nm² at 3.03–3.72 Å", "structure": {"cell_A": [[8.151, 0.0, 0.0], [0.0, 8.151, 0.0], [0.0, 0.0, 34.56]], "symbols": "Ho As Ho As Ho As Ho As Ho As Ho As Ho As Ho As Ho As Ho As Ho As Ho As Ho As Ho As Ho As Ho As Nb Nb Nb Nb Nb Nb Nb Nb Nb Nb Nb Nb Nb Nb Nb Nb Nb Nb Nb Nb Nb Nb Nb Nb Nb Nb Nb Nb Nb Nb Nb Nb Nb Nb Nb Nb Nb Nb Nb Nb Nb Nb Nb Nb Nb", "substrate_atoms": 32, "positions_from_the_learned_potential_A": [[2.04, 2.04, 6.98], [8.15, 0.01, 6.83], [8.15, 0.0, 9.78], [2.04, 2.04, 9.81], [2.03, 2.04, 12.72], [0.0, 0.01, 12.76], [8.15, 0.01, 15.66], [2.12, 2.0, 15.72], [2.04, 6.12, 6.98], [8.15, 4.08, 6.83], [8.15, 4.08, 9.78], [2.04, 6.12, 9.81], [2.02, 6.12, 12.7], [0.0, 4.07, 12.69], [8.15, 4.06, 15.52], [2.07, 6.16, 15.92], [6.11, 2.04, 6.98], [4.07, 0.01, 6.83], [4.07, 0.0, 9.78], [6.11, 2.04, 9.81], [6.12, 2.04, 12.7], [4.07, 0.0, 12.6], [4.07, 8.13, 15.33], [6.04, 1.99, 15.91], [6.11, 6.12, 6.98], [4.07, 4.08, 6.83], [4.07, 4.08, 9.78], [6.11, 6.12, 9.81], [6.13, 6.12, 12.71], [4.07, 4.08, 12.64], [4.09, 4.1, 15.42], [6.08, 6.15, 15.64], [6.26, 5.44, 27.73], [5.36, 4.09, 25.44], [6.27, 5.45, 23.03], [5.34, 4.08, 20.61], [6.3, 5.44, 18.17], [7.17, 2.73, 27.73], [6.26, 1.37, 25.44], [7.17, 2.73, 23.03], [6.21, 1.39, 20.64], [7.13, 2.74, 18.28], [3.55, 5.44, 27.73], [2.64, 4.09, 25.44], [3.55, 5.45, 23.03], [2.66, 4.09, 20.63], [3.58, 5.5, 18.23], [4.45, 2.73, 27.73], [3.55, 1.37, 25.44], [4.45, 2.73, 23.03], [3.56, 1.36, 20.55], [4.38, 2.64, 18.17], [5.36, 0.01, 27.73], [4.45, 6.8, 25.44], [5.36, 0.01, 23.03], [4.45, 6.81, 20.56], [5.45, 8.15, 18.08], [0.83, 5.44, 27.73], [8.07, 4.09, 25.44], [0.83, 5.45, 23.03], [8.07, 4.09, 20.66], [0.86, 5.47, 18.27], [1.73, 2.73, 27.73], [0.83, 1.37, 25.44], [1.74, 2.73, 23.03], [0.85, 1.4, 20.71], [1.67, 2.74, 18.21], [2.64, 0.01, 27.73], [1.74, 6.8, 25.44], [2.64, 0.01, 23.03], [1.78, 6.79, 20.64], [2.57, 0.02, 18.05], [8.07, 0.01, 27.73], [7.17, 6.8, 25.44], [8.08, 0.01, 23.03], [7.14, 6.77, 20.7], [8.09, 0.03, 18.69]], "relaxed_positions_A": [[2.04, 2.04, 6.98], [8.15, 0.01, 6.83], [8.15, 0.0, 9.78], [2.04, 2.04, 9.81], [2.04, 2.05, 12.68], [0.01, 0.01, 12.72], [8.16, 0.02, 15.56], [2.16, 2.0, 15.72], [2.04, 6.12, 6.98], [8.15, 4.08, 6.83], [8.15, 4.08, 9.78], [2.04, 6.12, 9.81], [2.03, 6.11, 12.65], [0.01, 4.07, 12.67], [8.16, 4.06, 15.48], [2.09, 6.15, 15.88], [6.11, 2.04, 6.98], [4.07, 0.01, 6.83], [4.07, 0.0, 9.78], [6.11, 2.04, 9.81], [6.13, 2.04, 12.66], [4.08, 0.01, 12.59], [4.09, 8.11, 15.29], [6.05, 1.98, 15.87], [6.11, 6.12, 6.98], [4.07, 4.08, 6.83], [4.07, 4.08, 9.78], [6.11, 6.12, 9.81], [6.14, 6.11, 12.67], [4.08, 4.08, 12.63], [4.12, 4.11, 15.39], [6.12, 6.15, 15.6], [6.23, 5.44, 27.69], [5.33, 4.09, 25.41], [6.24, 5.45, 23.0], [5.3, 4.08, 20.58], [6.27, 5.44, 18.18], [7.14, 2.73, 27.69], [6.24, 1.37, 25.41], [7.14, 2.73, 23.0], [6.18, 1.41, 20.59], [7.1, 2.76, 18.23], [3.52, 5.44, 27.69], [2.61, 4.09, 25.41], [3.52, 5.45, 23.0], [2.64, 4.07, 20.59], [3.55, 5.51, 18.23], [4.42, 2.73, 27.69], [3.52, 1.37, 25.41], [4.43, 2.73, 23.0], [3.51, 1.37, 20.54], [4.33, 2.58, 18.11], [5.33, 0.01, 27.69], [4.42, 6.8, 25.41], [5.33, 0.01, 23.0], [4.45, 6.8, 20.57], [5.42, 8.14, 18.09], [0.8, 5.44, 27.69], [8.05, 4.09, 25.41], [0.8, 5.45, 23.0], [8.05, 4.1, 20.62], [0.83, 5.48, 18.22], [1.71, 2.73, 27.69], [0.8, 1.37, 25.41], [1.71, 2.73, 23.0], [0.79, 1.41, 20.67], [1.6, 2.74, 18.22], [2.61, 0.01, 27.69], [1.71, 6.8, 25.41], [2.62, 0.01, 23.0], [1.76, 6.77, 20.6], [2.56, 0.01, 18.02], [8.05, 0.01, 27.69], [7.14, 6.8, 25.41], [8.05, 0.01, 23.0], [7.14, 6.77, 20.66], [8.08, 0.04, 18.6]], "largest_force_eV_per_A": 0.051}, "notes_on_the_results": {"warnings": ["HoAs has few states at its Fermi level, which its faces, strain or doping can therefore move, and it's calculated without spin–orbit coupling."]}, "run_times": ["structure search with the learned potential PET-MAD and D3 (77 atoms): 79 s on 16 vCPUs (AMD EPYC).", "r²SCAN+rVV10 relaxation of a slab in our DFT code, 3 runs (32 to 77 atoms): 27 to 107 s each on 16 vCPUs (AMD EPYC, Intel Xeon).", "r²SCAN+rVV10 single point of a slab in our DFT code (77 atoms): 290 s on 60 vCPUs (Intel Xeon).", "r²SCAN+rVV10 single point of a slab in our DFT code, 2 runs (32 to 45 atoms): 89 to 96 s each on 16 vCPUs (AMD EPYC, Intel Xeon)."]}